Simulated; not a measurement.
{"formula": "Rb2CoCl4", "space_group": "Pnma", "property": "surface energy and band edges", "of": {"face": "(0 0 1)", "termination": "Rb, with 2 Cl at 0.25 Å beneath it as cut", "pattern": "1 of 2 that end so"}, "method": {"name": "r²SCAN+U+rVV10 (U = 2.3 eV on Co) on a slab, with HSE06 for the band edges that are marked so", "program": "dft", "known_error": "Magnets with a gap are untested, and on ten faces of other crystals ionisation energies were on average 0.8 eV too low in r²SCAN and 0.4 eV off in HSE06, and up to 1.7 and 1.1 too low. No slab in those tests had a U."}, "notes": ["The slab was started in the crystal's magnetic order, and no other was tried at the face.", "The moments are sizes, for each element's outermost atoms, however deep those lie. Each is within a sphere whose radius is about 0.4 of its atom's shortest bond, so a change in that bond at the face changes the value by that alone.", "The cut breaks 9.1 Rb–Cl (3.29 to 3.30 Å) bonds per nm², for the two new faces together.", "In the slab's middle, the orbitals that have a U started from the crystal's own filling. Near its faces they went on from a thinner slab's, which had started from that too. The free atoms were slightly shaken. The outer ions' other fillings weren't searched, and one may lie lower.", "The slab is bare and stoichiometric. A learned potential (PET-OMat) chose its cut and starting positions, from which r²SCAN+U+rVV10 relaxed it, with its middle held. A reconstruction may have been missed.", "The remaining notes are on the crystal's structure and ground state.", "In our tests on five chlorides and bromides, the gap in r²SCAN with a U was up to 1.5 eV too narrow.", "r²SCAN+U+rVV10 can choose the wrong magnetic order, or give one to a crystal that really has none."], "caution": "Some of these results are doubtful; see the notes after them.", "values": {"surface_energy_J_per_m2": 0.18, "ionisation_energy_eV": 6.15, "electron_affinity_eV": 2.62, "ionisation_energy_hse06_eV": 6.61, "electron_affinity_hse06_eV": 2.07, "gap_at_face_eV": 3.54, "tensile_surface_stress_averaged_over_directions_N_per_m": 0.0, "outer_atoms_move_out_from_slab_middle_A": {"Rb": -0.08}, "moment_within_spheres_of_topmost_atoms_μB": {"Co": 2.56}, "their_moment_within_spheres_in_the_crystal_μB": {"Co": 2.56}}, "structure": {"cell": {"a": 9.251, "b": 7.089, "c": 12.514}, "sites": [["Rb", "4c", 0.0189, 0.25, 0.1742], ["Rb", "4c", 0.3724, 0.25, 0.9129], ["Co", "4c", 0.2746, 0.25, 0.5754], ["Cl", "4c", 0.0184, 0.25, 0.9086], ["Cl", "4c", 0.1839, 0.25, 0.4068], ["Cl", "8d", 0.1767, 0.5064, 0.6538]], "relaxed_in": "r²SCAN+U+rVV10 (U = 2.3 eV on Co)", "starting_structure": "a calculated one from the Materials Project", "slab": {"atoms": 56, "thickness_A": 25.0, "surface_cell": {"a": 7.09, "b": 9.25, "gamma": 90.0}}}, "ground_state": {"method": "r²SCAN+U+rVV10", "program": "dft", "energy_above_hull_meV_per_atom": 1, "magnetic_order": "ferrimagnetic", "kind_of_order_is_decided_in_this_method": false}, "notes_on_the_results": {"notes": ["In HSE06 the crystal and the slab may have their open shells in different states, so its band edges are less sure.", "Another cut of this face gives 0.18 J/m².", "The remaining notes are on the crystal's structure and ground state.", "The crystal's relaxation began in space group Pna2_1 with 28 atoms in the primitive cell, and ended within 0.03 Å of the higher symmetry of space group Pnma.", "The magnetic order is undecided, since the lowest states are too close to rank with confidence.", "The gap depends on the order: in r²SCAN+U+rVV10 and on the same k-points, another state, with opposed spins and no net moment, has a gap that is 0.07 eV wider."]}, "run_times": {"this_property": ["The learned potential PET-OMat, first guess at the structure, which DFT may not use (28 atoms): 14 s on 4 vCPUs (AMD EPYC).", "The learned potential PET-OMat, screening and relaxations of candidate slabs, 4 runs: from 1.8 min (at most 96 atoms, 1 face) to 17 min (at most 96 atoms, 13 faces) on 16 vCPUs (AMD EPYC), summing to 30 min.", "r²SCAN+U+rVV10 relaxation in a fixed cell, 12 runs (spin-polarised): from 50 s (28 atoms, 18 k-points, 4 steps) to 7.5 min (84 atoms, 6 k-points, cell with vacuum, 8 steps) on 16 vCPUs (AMD EPYC), summing to 28 min.", "r²SCAN+U+rVV10 single point, 14 runs (spin-polarised): from 19 s (28 atoms, 4 k-points, cell with vacuum) to 2.9 min (84 atoms, 6 k-points, cell with vacuum) on 16 vCPUs (AMD EPYC), summing to 14 min.", "r²SCAN+U+rVV10 single point with band energies, 6 runs (spin-polarised): from 10 s (28 atoms, 8 k-points, bands at 1 k-point) to 6.4 min (84 atoms, 6 k-points, bands at 17 k-points, cell with vacuum) on 16 vCPUs (AMD EPYC), summing to 20 min.", "HSE06 single point with band energies (28 atoms, 8 k-points, bands at 1 k-point, spin-polarised): 56 s on 32 vCPUs (Intel Xeon).", "HSE06 single point, 2 runs (28 atoms, 4 k-points, spin-polarised, cell with vacuum): 14 to 16 min each on 16 vCPUs (AMD EPYC).", "Together these used 33 vCPU-hours.", "These runs were for 5 cuts of its faces together."]}}